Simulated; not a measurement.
{"formula": "In12Ga7Sn", "space_group": "R-3", "property": "relaxed structure and formation energy", "method": {"name": "r²SCAN", "program": "dft", "known_error": "On alloys and other crystals with few anions or none in our tests, it missed measured formation enthalpies by 0.05 eV per atom and volumes by 1.5% on average. Its competing phases and elements may have used any of our builds. Put on one zero, their energies agreed within 0.13 meV per atom in nine of ten, but about one magnetic run in fifty ended in another state."}, "notes": ["A learned potential took the relaxation's first steps, and DFT finished it. No distortion of lower symmetry was looked for, except any that an order of spins or orbitals brings, so the crystal may be unstable against one.", "The hull is built from a list of measured and predicted phases of these elements, in the same method. Most of those were relaxed by a learned potential and then loosely by DFT, which in a few left the potential's cell as it was.", "The states at the Fermi level are averaged over about 0.1 eV.", "A label such as In1 counts that element's sites, in the structure's order.", "The formation energy is relative to tetragonal In, α-Ga and grey Sn.", "Our list of phases has no other structure of this formula, so none was compared.", "r²SCAN puts grey tin, the reference for Sn, about 0.1 eV per atom too far below white tin, the metal (against the real difference in Mehl et al., arXiv:2010.07168). So a metal's formation energy can be about 0.1 eV too high for each Sn atom, as our fit to measured intermetallics also finds, with a wide scatter. That changes its energy above the hull only where elemental Sn is a competing phase."], "structure": {"cell": {"a": 14.118, "c": 8.359}, "sites": [["In", "18f", 0.0301, 0.2547, 0.3487], ["In", "18f", 0.082, 0.5814, 0.6609], ["Ga", "3a", 0, 0, 0], ["Ga", "18f", 0.0209, 0.1809, 0.6951], ["Sn", "3b", 0, 0, 0.5]], "relaxed_in": "r²SCAN", "before_relaxation": {"source": "a calculated one from the Alexandria database", "space_group": "R-3", "cell": {"a": 14.613, "c": 8.079}, "sites": [["In", "18f", 0.0283, 0.2612, 0.3445], ["In", "18f", 0.0775, 0.5688, 0.6664], ["Ga", "3a", 0, 0, 0], ["Ga", "18f", 0.0198, 0.1767, 0.6914], ["Sn", "3b", 0, 0, 0.5]]}}, "values": {"formation_energy_eV_per_atom": 0.087, "energy_above_hull_meV_per_atom": 98, "cohesive_energy_eV_per_atom": 2.51, "band_gap_eV": 0.0, "states_at_fermi_level_per_eV_per_atom": 0.43, "unenhanced_sommerfeld_coefficient_mJ_per_K2_per_mol_of_atoms": 1.02, "density_g_per_cm3": 6.85, "volume_Å3_per_atom": 24.05, "magnetic_order": "none", "formation_energy_with_spin_orbit_eV_per_atom": 0.087, "band_gap_with_spin_orbit_eV": 0.0, "states_at_fermi_level_with_spin_orbit_per_eV_per_atom": 0.44, "dimensions_of_bonding": 3, "is_polar": false, "nearest_neighbours_Å": {"In–Ga": 2.9, "Ga–Sn": 2.92}, "neighbours": {"In1": "4 Ga (1 at 3.05, 2 at 3.06 and 1 at 3.08 Å), 8 In at 3.22 to 3.66 Å and 1 Sn at 3.63 Å", "In2": "4 Ga at 2.90 to 3.13 Å and 8 In at 3.13 to 3.54 Å [distorted cuboctahedron]", "Ga1": "6 In at 3.13 Å", "Ga2": "7 In at 2.90 to 3.08 Å and 1 Sn at 2.92 Å", "Sn": "6 Ga at 2.92 Å [octahedron]"}, "shortest_distances_of_other_pairs_Å": {"Ga–Ga": 3.51}, "lowest_mixture_of_other_formulas": [{"formula": "In", "space_group": "Cmce", "share_of_atoms": 0.6, "formation_energy_eV_per_atom": -0.019, "lies_below_the_elements_reference": true, "structure_is_by_analogy": true}, {"formula": "Ga", "share_of_atoms": 0.35}, {"formula": "Sn", "share_of_atoms": 0.05}], "energy_above_that_mixture_meV_per_atom": 98}, "notes_on_the_results": {"notes": ["The values with spin–orbit coupling rest on a further run, with no atom moved. All the others leave it out. The coupling's change in the states at the Fermi level is only rough, above all near a band's edge, since its tetrahedra aren't corrected for the bands' curvature.", "No moments survive from a start with parallel spins."]}, "run_times": {"relaxation_and_ground_state": ["The learned potential PET-MAD, first guess at the structure, which DFT may not use (20 atoms): 10 s on 4 vCPUs (AMD EPYC).", "r²SCAN single point (20 atoms, 3×3×3 k-mesh, spin-polarised): 26 s on 4 vCPUs (Intel Xeon).", "r²SCAN single point, 2 runs (20 atoms, 80 k-points, light settings): 8 s and 9 s (spin-polarised) on 16 vCPUs (Intel Xeon).", "r²SCAN relaxation, 2 runs (20 atoms): 41 s (112 k-points, 8 steps) and 76 s (6×6×6 k-mesh, 6 steps) on 16 vCPUs (Intel Xeon).", "r²SCAN single point with band energies (20 atoms, 5×5×5 k-mesh, bands at 90 k-points): 77 s on 16 vCPUs (Intel Xeon).", "r²SCAN single point with density of states (20 atoms, 54 k-points, 432-point k-mesh for the density of states): 31 s on 16 vCPUs (Intel Xeon).", "r²SCAN+SOC single point with density of states (20 atoms, 54 k-points, 432-point k-mesh for the density of states): 73 s on 16 vCPUs (Intel Xeon).", "Together these used 86 vCPU-minutes."]}}